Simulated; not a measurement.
{"formula": "CaSi2O5", "space_group": "C2/c", "property": "relaxed structure and ground state", "method": {"name": "r²SCANh", "program": "dft", "in_general": "The crystal is relaxed with density functional theory in a plane-wave PAW code, using r²SCANh, a hybrid of r²SCAN with a tenth of exact exchange, with spin. DFT starts from a learned potential's guess (PET-MAD or PET-OMat) where that lies near the starting structure, and from the starting structure too where the guess goes far. A few collinear magnetic orders are tried wherever a moment survives, and the relaxation keeps the starting symmetry unless such an order lowers it. All this is at 0 K, for perfectly ordered crystals, without zero-point energy, spin–orbit coupling, a Hubbard U or long-range dispersion forces. Here r²SCAN relaxes each crystal first and searches its magnetic orders. r²SCANh then relaxes it again on a coarser k-mesh, and its energy is corrected to the usual mesh by the change that r²SCAN shows between the two. That leaves an error of about 2 meV per atom in an insulator, and up to 20 in a metal. Where both functionals give a crystal no moments and a gap of over 0.15 eV, and r²SCAN shows that the coarser mesh displaces its structure, that is corrected in the same way."}, "structure": {"cell": {"a": 6.34, "b": 8.373, "c": 6.548, "beta": 113.36}, "sites": [["Ca", "4e", 0, 0.3285, 0.25], ["Si", "4a", 0, 0, 0], ["Si", "4e", 0, 0.6859, 0.25], ["O", "4e", 0, 0.059, 0.25], ["O", "8f", 0.0956, 0.2002, 0.6037], ["O", "8f", 0.1978, 0.433, 0.9126]], "relaxed_in": "r²SCANh", "starting_structure": "a guess that was made from an entry of the Crystallography Open Database, and that a learned potential may have relaxed", "before_relaxation": {"space_group": "C2/c", "cell": {"a": 6.407, "b": 8.484, "c": 6.623, "beta": 113.15}, "sites": [["Ca", "4e", 0, 0.3291, 0.25], ["Si", "4a", 0, 0, 0], ["Si", "4e", 0, 0.686, 0.25], ["O", "4e", 0, 0.0596, 0.25], ["O", "8f", 0.0958, 0.2003, 0.6029], ["O", "8f", 0.1967, 0.4331, 0.9132]]}}, "values": {"volume_Å3_per_atom": 9.97, "density_g_per_cm3": 3.67, "formation_energy_eV_per_atom": -3.146, "band_gap_eV": 6.84, "least_direct_gap_eV": 7.07, "magnetic_order": "none"}, "notes_on_the_results": {"notes": ["Relaxed CaSi₂O₅: space group C2/c, 16 atoms in the primitive cell, 9.97 Å³ per atom, 3.67 g/cm³", "Neighbours: Ca has 9 O (7 at 2.26 to 2.40 and 2 at 3.07 Å) and 1 Si at 2.99 Å [2 more O at 3.35 Å]. Si1 has 6 O (2 at 1.71, 2 at 1.82 and 2 at 1.86 Å) [SiO₆ octahedron]. Si2 has 4 O (2 at 1.62 and 2 at 1.63 Å) [SiO₄ tetrahedron, angles 104 to 112°]. O1 has 2 Si at 1.71 Å (146° apart) and 1 Ca at 2.26 Å. O2 has 2 Si at 1.63 and 1.82 Å (128° apart) and 2 Ca at 2.37 and 2.40 Å. O3 has 2 Si at 1.62 and 1.86 Å (145° apart) and 2 Ca at 2.37 and 3.07 Å. The shortest Si–Si distance is 3.10 Å and Ca–Ca 3.78 Å.", "Formation energy: −3.146 eV per atom, from fcc Ca (space group Fm-3m), Si (space group Fd-3m) and O₂ molecules.", "Magnetism: no moments.", "r²SCAN had relaxed the crystal to 10.04 Å³ per atom.", "Band gap (r²SCANh): 6.84 eV, indirect, from a point near k = (0.43, 0.04, −0.19) to Γ. The least direct gap is 7.07 eV, at Γ. On this structure r²SCAN's gap is 5.90 eV, and its least direct gap is 6.12 eV. Here k is in the reciprocal axes of the conventional cell."]}, "run_times": {"this_calculation": ["The learned potential PET-MAD, first guess at the structure, which DFT may not use (16 atoms): 13 s on 4 vCPUs (AMD EPYC).", "r²SCAN single point, 2 runs (16 atoms): 9 s (63 k-points, spin-polarised) and 9 s (3×3×3 k-mesh) on 4 vCPUs (AMD EPYC).", "r²SCAN single point, 2 runs (16 atoms, 294 k-points): 7 to 15 s each on 16 vCPUs (Intel Xeon).", "r²SCAN relaxation (16 atoms, 63 k-points, 5 steps): 5 s on 16 vCPUs (AMD EPYC).", "r²SCANh relaxation (16 atoms, 3×3×3 k-mesh, 5 steps): 18 s on 16 vCPUs (Intel Xeon).", "r²SCAN single point with band energies (16 atoms, 63 k-points, bands at 115 k-points): 7 s on 16 vCPUs (AMD EPYC).", "r²SCAN single point with band energies, 2 runs (16 atoms, 63 k-points): 11 s (bands at 28 k-points) and 13 s (bands at 15 k-points) on 4 vCPUs (AMD EPYC).", "r²SCANh single point with band energies (16 atoms, 45 k-points, bands at 2 k-points): 9 s on 16 vCPUs (AMD EPYC).", "Together these used 20 vCPU-minutes."]}}